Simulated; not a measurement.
{"formula": "InS", "space_group": "Pnnm", "property": "spin–orbit splittings at the band edges", "method": {"name": "r²SCAN with spin–orbit coupling", "program": "dft", "known_error": "In our tests on 11 semiconductors with no atom heavier than tellurium, r²SCAN's split-off energies were typically 5% under the measured ones (in Carrier and Wei, arXiv:cond-mat/0403409), while its gaps are usually too narrow, and its spin splittings have had only one test against measurement (Sakano et al., arXiv:1205.3005)."}, "notes": ["The bands, and so the gap, were made self-consistent with spin–orbit coupling, with no atom moved.", "The crystal has an inversion, which with time reversal keeps every level twofold, so no band's spins are split.", "Coordinates of k are in the reciprocal axes of the conventional cell.", "The remaining notes are on the crystal's structure and ground state.", "The gap in r²SCAN is typically 20 to 30% too narrow, by our tests."], "caution": "The crystal's structure or ground state is in some doubt; see the notes after the results.", "values": {"r²SCAN_gap_without_the_coupling_eV": 1.79, "r²SCAN_gap_with_the_coupling_eV": 1.79, "valence_top_at": "near k = (0.35, 0, 0)", "conduction_bottom_at": "near k = (0, 0.28, 0)", "valence_spin_splitting_meV": 0, "valence_spin_splitting_coefficient_α_eV_Å": 0, "conduction_spin_splitting_meV": 0, "conduction_spin_splitting_coefficient_α_eV_Å": 0}, "measured": ["The measured band gap is 1.9 eV, an indirect gap, at room temperature, by optical measurements, on a single crystal, taken here to be of the form with space group Pnnm (quoted by Kushwaha et al., arXiv:1309.7485, 2013).", "A measured gap includes the effects of vibrations and of spin–orbit coupling, which usually narrow it, and an optical one is lower again by the exciton's binding. Where the gap is indirect, a value that isn't said to be direct or indirect may be the lowest direct gap.", "Measured: band gap 2.11 eV (orthorhombic, single crystal, 10 K, optical absorption).", "Measured: band gap 2.07 eV (orthorhombic, 4.2 K).", "Measured: band gap 2.07 eV (β, orthorhombic, indirect)."], "structure": {"cell": {"a": 4.706, "b": 10.657, "c": 3.964}, "sites": [["In", "4g", 0.124, 0.1194, 0], ["S", "4g", 0.0419, 0.6552, 0]], "relaxed_in": "r²SCAN", "starting_structure": "a measured one from the Crystallography Open Database"}, "ground_state": {"method": "r²SCAN", "program": "dft", "energy_above_hull_meV_per_atom": 0, "magnetic_order": "none"}, "notes_on_the_results": {"notes": ["Without the coupling, neither edge is a threefold level that lies clear of the other bands, so no split-off energy is given.", "The remaining notes are on the crystal's structure and ground state.", "Its volume ends 7% larger than in the measured structure from which it began, which is beyond the usual error."]}, "run_times": {"this_property": ["r²SCAN+SOC single point with band energies (8 atoms, 48 k-points, with a search for the band edges): 1.8 min on 16 vCPUs (Intel Xeon)."]}}